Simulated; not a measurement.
{"formula": "Co3In2O8", "space_group": "C2/m", "property": "magnetic ground state among collinear orders", "method": {"name": "r²SCAN", "program": "dft", "known_error": "On oxides and halides that come out as metals without a U in our tests, it told rightly whether a magnet has a net moment or is an antiferromagnet in 25 of 44, and gave moments to 32 of 38 that have no magnetic order. Its competing phases and elements may have used any of our builds. Put on one zero, their energies agreed within 0.13 meV per atom in nine of ten, but about one magnetic run in fifty ended in another state."}, "notes": ["The moments are spins alone, and a site's is that within a sphere whose radius is about 0.4 of its atom's shortest bond.", "A label such as Co2 counts that element's sites, in the structure's order.", "Without a U, r²SCAN can turn an insulating oxide or halide with moments into a metal.", "r²SCAN can give a metal moments that are too large, or that the real one lacks, and can choose the wrong order."], "caution": "Some of these results are doubtful; see the notes after them.", "structure": {"cell": {"a": 10.376, "b": 5.724, "c": 4.832, "beta": 109.84}, "sites": [["Co", "2a", 0, 0, 0], ["Co", "4h", 0, 0.2545, 0.5], ["In", "4i", 0.2783, 0, 0.8358], ["O", "4i", 0.1001, 0, 0.4108], ["O", "4i", 0.396, 0, 0.5574], ["O", "8j", 0.1111, 0.2219, 0.8965]], "relaxed_in": "r²SCAN", "starting_structure": "a calculated one from the Alexandria database"}, "values": {"magnetic_order": "ferromagnetic", "kind_of_order_is_decided_in_this_method": false, "net_moment_μB_per_formula_unit": 1.0, "magnetisation_T": 0.086, "site_moments_μB": {"Co2": 0.32, "O2": 0.11}, "spin_polarisation_at_fermi_level_percent": -100, "whole_band_gap_of_the_insulating_spin_eV": 1.63, "list_of_orders": [{"order": "parallel spins", "energy_meV_per_magnetic_atom": 0}, {"order": "spins opposed in none of the Co2–Co2 pairs at 2.91 Å, none at 4.83 Å and all at 5.19 Å", "energy_meV_per_magnetic_atom": 2.8}, {"order": "spins opposed in all of the Co2–Co2 pairs at 2.91 Å, all at 4.83 Å and half at 5.19 Å", "energy_meV_per_magnetic_atom": 17.4}, {"order": "spins opposed in none of the Co2–Co2 pairs at 2.91 Å, all at 4.83 Å and all at 5.19 Å", "energy_meV_per_magnetic_atom": 23}]}, "ground_state": {"method": "r²SCAN", "program": "dft", "energy_above_hull_meV_per_atom": 7}, "notes_on_the_results": {"notes": ["By their coarse meshes of k-points, the list's energies can be several meV off.", "The polarisation is averaged over about 0.1 eV, and is negative since it favours the minority spin.", "The magnetic order is undecided, since the lowest states are too close to rank with confidence. One of them has opposed spins and no net moment, and the values are for another.", "This is the lowest state found from 15 collinear starts. The list's distances and energies, per magnetic atom, are from rougher runs with fewer k-points, on the structure relaxed from parallel spins. With the full k-points, and relaxed only where that promised a gain, the best other state lies 2.8 meV per magnetic atom higher. The list leaves out the state without moments, which lies at +49. The atoms that count as magnetic here are 2/3 of the Co.", "It is a half-metal, with its gap in the majority spin."]}}